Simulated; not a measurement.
{"formula": "PdS", "space_group": "P4_2/m", "property": "electric field gradients and quadrupole couplings", "method": {"name": "r²SCAN", "program": "dft", "known_error": "In our tests on 74 crystals, 83 quadrupole couplings of various elements lay typically 10% from the measured ones, and within 25% four times in five, though small ones can be far off."}, "notes": ["The gradients are for atoms at rest. Vzz is the tensor's principal value of largest size. A coupling is the size of eQVzz/h, for the isotope's tabulated quadrupole moment Q (Stone, IAEA, INDC(NDS)-0833, 2021). A site's number counts its element's sites in the structure's order."], "caution": "Some of these results are doubtful; see the notes after them.", "structure": {"cell": {"a": 6.474, "c": 6.636}, "sites": [["Pd", "2c", 0, 0.5, 0], ["Pd", "2e", 0, 0, 0.25], ["Pd", "4j", 0.468, 0.2574, 0], ["S", "8k", 0.193, 0.308, 0.2287]], "relaxed_in": "r²SCAN", "starting_structure": "a measured one from the Crystallography Open Database"}, "values": {"sites": {"Pd1": {"Vzz_1e21_V_per_m2": null}, "Pd2": {"Vzz_1e21_V_per_m2": null}, "Pd3": {"Vzz_1e21_V_per_m2": null}, "S": {"Vzz_1e21_V_per_m2": -4.24, "asymmetry": 0.24, "Vzz_axis": "at 21° to its shortest bond (to Pd)", "isotope": "33S", "quadrupole_coupling_size_MHz": 7.11, "highest_NQR_line_MHz": 3.59}}}, "ground_state": {"method": "r²SCAN", "program": "dft", "energy_above_hull_meV_per_atom": 0, "magnetic_order": "none"}, "notes_on_the_results": {"notes": ["In 10²¹ V/m², Vzz comes out as +3.19 (asymmetry 0.29) at Pd1, −4.73 (asymmetry 0.00) at Pd2 and −5.8 (asymmetry 0.02) at Pd3. That isn't given as a value, since it's what is left of large parts that cancel, on which our codes have disagreed.", "By Löwdin's projections, S's p orbital along the axis of Vzz holds 1.54 electrons, and the two across it 1.47 each on average. These counts move charge from anions to cations, so they compare only between sites with like neighbours, and to about 0.03 electron. So small an imbalance says little about the gradient.", "The remaining notes are on the crystal's structure and ground state.", "In r²SCAN, a gap as narrow as this crystal's is often half the real one, or less."]}, "run_times": {"this_property": ["r²SCAN single point with electric field gradients (16 atoms, 128 k-points): 11 s on 4 vCPUs (AMD EPYC).", "r²SCAN single point (16 atoms, 128 k-points): 14 s on 4 vCPUs (AMD EPYC).", "Together these used 1.7 vCPU-minutes."]}}